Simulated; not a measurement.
{"formula": "AuAsTe", "space_group": "P-1", "property": "electric field gradients and quadrupole couplings", "method": {"name": "r²SCAN+rVV10", "program": "dft", "known_error": "These runs use's own PAW data, which differ from the ground state's."}, "notes": ["The gradients are for atoms at rest. Vzz is the tensor's principal value of largest size. A coupling is the size of eQVzz/h, for the isotope's tabulated quadrupole moment Q (Stone, IAEA, INDC(NDS)-0833, 2021).", "Spin–orbit coupling is left out, which can move the gradients at and beside Au and Te. In our tests it moved some heavy elements' by next to nothing, and Bi's in Bi₂Se₃ by over half."], "caution": "Some of these results are doubtful; see the notes after them.", "structure": {"cell": {"a": 4.057, "b": 6.185, "c": 6.547, "alpha": 104.95, "beta": 97.78, "gamma": 100.66}, "sites": [["Au", "2i", 0.0514, 0.2216, 0.4491], ["As", "2i", 0.5222, 0.9259, 0.7998], ["Te", "2i", 0.3632, 0.6552, 0.252]], "relaxed_in": "r²SCAN+rVV10", "starting_structure": "a calculated one from the Alexandria database"}, "values": {"sites": {"Au": {"Vzz_1e21_V_per_m2": 29.2, "asymmetry": 0.69, "Vzz_axis": "at 87° to its shortest bond (to As)", "isotope": "197Au", "quadrupole_coupling_size_MHz": 387, "highest_NQR_line_MHz": 208}, "As": {"Vzz_1e21_V_per_m2": -15.9, "asymmetry": 0.4, "isotope": "75As", "quadrupole_coupling_size_MHz": 119, "highest_NQR_line_MHz": 61.3}, "Te": {"Vzz_1e21_V_per_m2": 30.8, "asymmetry": 0.25}}}, "ground_state": {"method": "r²SCAN+rVV10", "program": "dft", "energy_above_hull_meV_per_atom": 70, "magnetic_order": "none"}, "notes_on_the_results": {"notes": ["By Löwdin's projections in the DFT code, Au's d orbitals hold 9.61 electrons, and dxy + dx²−y² − (dxz + dyz)/2 − dz² is −0.17, with z along the axis of Vzz. These counts move charge from anions to cations, so they compare only between sites with like neighbours, and to about 0.03 electron. A positive imbalance makes Vzz more positive, but uneven p orbitals, which aren't counted, often outweigh it.", "The gradient at Au is less sure than the known error says. Those of linear gold(I) were 11 to 38% too small, and those of square-planar gold(III) up to 1.9 mm/s off, most of all where the measured one is near zero.", "At As and Te, a coarser mesh of k-points may change the gradient by up to a quarter, or by 0.04 × 10²¹ V/m² where it is small."]}, "run_times": {"this_property": ["r²SCAN+rVV10 single point with electric field gradients (6 atoms, 2,860 k-points): 54 s on 16 vCPUs (Intel Xeon).", "r²SCAN+rVV10 single point with electric field gradients on a coarser k-mesh as a check (6 atoms, 1,408 k-points): 78 s on 16 vCPUs (Intel Xeon).", "r²SCAN+rVV10 single point (6 atoms, 672 k-points): 44 s on 16 vCPUs (Intel Xeon).", "Together these used 47 vCPU-minutes."]}}